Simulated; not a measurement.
{"formula": "InGaO3", "space_group": "R-3", "property": "electronic permittivity and Born charges", "method": {"name": "HSE06 perturbation theory, with the ions held, on the structure from r²SCAN", "program": "dft", "known_error": "In our tests of HSE06 on 19 crystals without moments, the electronic permittivity was typically 2% from the measured one, and at worst 35% too low."}, "notes": ["Those differ slightly, which adds to the error of any difference between the runs, and can by itself fail a check.", "The indices and the reflectance, at normal incidence, hold well below the gap and above the vibrations, and the polarisability is by Clausius and Mossotti's relation. A single permittivity is a mean over directions, and the single index and the reflectance follow from the mean electronic permittivity. The principal indices are listed lowest first, and the birefringence is their spread.", "Tensors have x along a and y in the plane of a and b, and a Born tensor is that of the atom at its site's listed position, with a row for each direction of the field.", "The structure's stability wasn't tested in HSE06.", "The remaining notes are on the crystal's structure and ground state.", "The gap of an oxide of Zn, Cd, In or tetravalent Sn in r²SCAN is often half the real one."], "caution": "Some of these results are doubtful; see the notes after them.", "structure": {"cell": {"a": 5.226, "c": 14.113}, "sites": [["In", "6c", 0, 0, 0.1382], ["Ga", "6c", 0, 0, 0.3504], ["O", "18f", 0.0223, 0.3797, 0.9216]], "relaxed_in": "r²SCAN", "starting_structure": "a calculated one from the Alexandria database"}, "values": {"electronic_permittivity": 4.06, "refractive_index": 2.01, "principal_refractive_indices": [1.996, 2.023, 2.023], "birefringence": 0.028, "reflectance_below_the_gap": 0.113, "electronic_polarisability_Å3_per_formula_unit": 6.7, "electronic_permittivity_tensor": [[4.09, 0, 0], [0, 4.09, 0], [0, 0, 3.98]], "born_charges_e": [{"site": "In", "mean": 3.36, "tensor": [[3.38, 0.03, 0], [-0.03, 3.38, 0], [0, 0, 3.32]]}, {"site": "Ga", "mean": 3.36, "tensor": [[3.39, -0.05, 0], [0.05, 3.39, 0], [0, 0, 3.3]]}, {"site": "O", "mean": -2.24, "tensor": [[-2.25, -0.11, 0.36], [-0.13, -2.27, -0.21], [0.45, -0.25, -2.21]]}]}, "ground_state": {"method": "r²SCAN", "program": "dft", "energy_above_hull_meV_per_atom": 44, "magnetic_order": "none"}, "notes_on_the_results": {"notes": ["The field's k-mesh was a little too coarse. So HSE06's response is corrected by two thirds of the change that r²SCAN shows from that mesh to a converged one, since HSE06's electronic permittivity changed by about that share in our tests. Uncorrected, the mean electronic permittivity is 4.03.", "The remaining notes are on the crystal's structure and ground state.", "The crystal lies 44 meV per atom above another structure of this formula, a measured one (COD 4031807) in space group P6_3/mmc."]}, "run_times": {"this_property": ["HSE06 single point (10 atoms, 50 k-points): 8 s on 16 vCPUs (AMD EPYC).", "HSE06 DFPT permittivity and Born charges with their ground state (10 atoms, 50 k-points): 4.5 min on 16 vCPUs (AMD EPYC).", "r²SCAN DFPT permittivity and Born charges with their ground state (10 atoms, 50 k-points): 62 s on 4 vCPUs (AMD EPYC).", "r²SCAN DFPT permittivity and Born charges with their ground state (10 atoms, 5×5×5 k-mesh, further k-points of its own for the field's response): 16 s on 16 vCPUs (AMD EPYC).", "Together these used 83 vCPU-minutes."]}}